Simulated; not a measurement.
{"formula": "Tb2Ni2In", "space_group": "Cmmm", "property": "optical response and colour of a metal", "method": {"name": "r²SCAN", "program": "our DFT code", "known_error": "In our tests on 21 metals, its reflectance near 633 nm missed the measured one by 4 percentage points in the median, but by 19 to 28 in copper, TiN and AuAl₂, and in an earlier test by 38 in VN."}, "notes": ["The spectrum is that of independent particles, without local fields or spin–orbit coupling. The free electrons' damping isn't calculated, but taken as 0.1 eV. The transitions between bands are smeared by 0.1 eV, and their lifetimes, which would smooth peaks and dips, are left out.", "A reflectance is a flat surface's at normal incidence, and the colour is that of its mirror reflection in daylight. They and ε are means over polarisations. The film is free-standing and has that mean ε, and the sunlight is AM1.5G. The sphere is far smaller than the wavelength, and a value for a range is a mean over photon energy.", "The 4f electrons of Tb are held in the core, so every transition from or to them is missing.", "The lowest plasmon is taken as the first energy at which ε₁ rises through zero with an ε₂ under 2, or under 5 if that zero is sharp. The strongest peak of energy loss can lie far higher. Over 8 eV ε₁ often grazes zero, so the plasmon can be many eV wide, and another zero could have counted. Its energy hasn't been tested against measurement.", "The remaining notes are on the crystal's structure and ground state.", "Tb is calculated as trivalent, with its 4f electrons held in the core, so their moment and levels are left out. Its PAW file is pslibrary's, regenerated with an added f projector that was set by agreement with VASP."], "values": {"unscreened_plasma_energy_of_free_electrons_eV": 4.35, "least_unscreened_plasma_energy_over_polarisations_eV": 2.75, "polarisation_of_plasmon_and_onset": "along a", "lowest_plasmon_eV": 12.58, "interband_onset_eV": null, "reflectance_percent": {"450 nm": 50, "550 nm": 52, "633 nm": 57, "650 nm": 58}, "permittivity_at_633_nm": {"ε1": -5.3, "ε2": 17}, "interband_ε2": {"0.5 eV": 62, "0.75 eV": 48, "1 eV": 29, "1.25 eV": 24, "1.5 eV": 23, "2 eV": 16, "3 eV": 12, "5 eV": 7.0}, "plasmonic_quality_−ε1/ε2_at_633_nm": 0.32, "colour_CIELAB": {"L*": 78, "a*": 2, "b*": 3, "C*": 4}, "sunlight_absorbed_by_an_opaque_piece_percent": 40, "daylight_through_a_10_nm_film_percent": 29, "width_of_hyperbolic_range_eV": 0.0, "absorption_of_a_small_sphere_in_water_um2_per_um3": {"400 to 700 nm": 18, "700 to 1350 nm": 5.9}, "mean_interband_ε2_from_800_to_2500_nm": 35}, "structure": {"cell": {"a": 3.866, "b": 14.235, "c": 3.689}, "sites": [["Tb", "4i", 0, 0.1377, 0], ["Ni", "4j", 0, 0.2998, 0.5], ["In", "2c", 0.5, 0, 0.5]], "relaxed_in": "r²SCAN", "starting_structure": "a calculated one from the Materials Project"}, "ground_state": {"method": "r²SCAN", "program": "our DFT code", "energy_above_hull_meV_per_atom": 0, "magnetic_order_without_4f_moments": "none"}, "notes_on_the_results": {"notes": ["The free electrons' plasma energy is 4.35 eV (5.2 along a, 2.7 along b and 4.7 along c). The plasmon is given for light polarised along a, where the crystal conducts best. With the transitions between bands, the lowest plasmon lies at 12.58 eV, where that polarisation's ε₁ rises through zero and ε₂, with the free electrons' part, is 0.74.", "For light polarised along a, the ε₂ of the transitions between bands is already over 1 at 0.3 eV, the lowest energy that is looked at, so no onset is given. A clear window, in which it stays under 1 just above the plasmon, is looked for only where the plasmon lies under 5 eV.", "At 633 nm, by axis, ε is −3.8 + 16i along a, −0.32 + 15i along b and −12 + 19i along c. Depending on the polarisation, it reflects 55% along a, 49% along b and 67% along c, a contrast of 18 points.", "The absorption of a small sphere of it in water has no strong, clear peak between 0.5 and 5 eV, but rises to 78 μm² per μm³ by 5 eV. The sphere's plasmon needs ε₁ near −3.5 and a small ε₂.", "From 2.02 eV to 2.68 eV, ε₁ is negative for one polarisation and positive for another, and that is the widest of several such stretches. But to count as hyperbolic it has to be larger in size than ε₂ in both, and no such range is 0.05 eV wide. Within that stretch it comes nearest at 2.48 eV, where ε is −2.4 + 17i along a, 1.2 + 14i along b and −4.4 + 12i along c."]}, "run_times": {"this_property": ["Our DFT code, r²SCAN single point with independent-particle optics (5 atoms, 540 k-points, 50 empty bands): 11 min on 4 vCPUs (AMD EPYC)."]}}